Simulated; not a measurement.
{"formula": "Ca3Zn4Si4", "space_group": "Immm", "property": "surface energy and work function", "of": {"face": "(1 0 0)", "termination": "Ca3Zn4Si4, with Ca3Zn4Si4 at 2.07 Å beneath it as cut"}, "method": {"name": "r²SCAN on a slab", "program": "dft", "known_error": "In our r²SCAN tests, work functions were 0.2 eV too low on average and up to 0.7 (37 faces of 16 crystals), and five elements' mean surface energies within 21% of measurement; compounds' are untested."}, "notes": ["The surface stress is rough: in our test on one face of a metal, it went from 0.8 to 1.9 N/m with the mesh and the thickness.", "The cut breaks 15.5 Ca–Si (3.15 to 3.18 Å), 11.6 Ca–Zn (3.22 to 3.28 Å), 7.7 Zn–Si (2.37 to 2.52 Å) and 3.9 Zn–Zn (2.95 Å) bonds per nm², for the two new faces together.", "The slab is bare and stoichiometric. A learned potential (PET-OMat) chose its cut and starting positions, from which r²SCAN relaxed it. A reconstruction may have been missed, and no other thickness was tried."], "structure": {"cell": {"a": 4.149, "b": 4.206, "c": 24.574}, "sites": [["Ca", "2a", 0, 0, 0], ["Ca", "4j", 0.5, 0, 0.1468], ["Zn", "4i", 0, 0, 0.2504], ["Zn", "4j", 0.5, 0, 0.4055], ["Si", "4i", 0, 0, 0.4523], ["Si", "4j", 0.5, 0, 0.3084]], "relaxed_in": "r²SCAN", "starting_structure": "a calculated one from the Open Quantum Materials Database", "slab": {"atoms": 55, "thickness_A": 10.4, "surface_cell": {"a": 4.21, "b": 24.57, "gamma": 90.0}}}, "values": {"surface_energy_J_per_m2": 1.19, "work_function_eV": 3.87, "tensile_surface_stress_averaged_over_directions_N_per_m": 0.9, "outer_atoms_move_out_from_slab_middle_A": {"Ca": -0.05, "Zn": -0.04, "Si": {"least": 0.01, "greatest": 0.13}}}, "ground_state": {"method": "r²SCAN", "program": "dft", "energy_above_hull_meV_per_atom": 3, "magnetic_order": "none"}, "run_times": {"this_property": ["The learned potential PET-OMat, first guess at the structure, which DFT may not use (11 atoms): 18 s on 4 vCPUs (Intel Xeon).", "The learned potential PET-OMat, screening and relaxations of candidate slabs, 4 runs (at most 112 atoms): from 29 s (1 face) to 5.1 min (14 faces) on 16 vCPUs, summing to 6.9 min.", "r²SCAN relaxation in a fixed cell, 3 runs (cell with vacuum): from 24 s (22 atoms, 45 k-points, 4 steps) to 70 s (55 atoms, 18 k-points, 6 steps) on 16 vCPUs (Intel Xeon), summing to 2.7 min.", "r²SCAN single point, 6 runs: from 34 s (55 atoms, 42 k-points, cell with vacuum) to 2.1 min (22 atoms, 588 k-points) on 16 vCPUs, summing to 6.0 min.", "Together these used 4.2 vCPU-hours.", "These runs were for 3 cuts of its faces together."]}}